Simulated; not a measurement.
{"material": "amorphous SiO₂/largely crystalline HfO₂ with an oxide layer of 75% Lu and 25% La", "family": "dipole layers between amorphous silica and largely crystalline hafnia", "design": {"dopant": "La", "codopant": "Lu", "share": 75}, "added_cations_1e14_per_cm2": {"La": 1.81, "Lu": 5.44}, "method": "Learned potentials made this structure. NEP89 quenched the two films, and PET-MAD relaxed them, and then, with every mass set to 25 u, melted the middle of the stack at 5000 K, held it at 3200 K for 4.5 ps, cooled it to 1400 K in 9 ps and then to 100 K, and relaxed it. r²SCAN at 500 eV (PAW, Γ point, dipole correction) then relaxed it for up to 12 steps, towards 0.12 eV/Å. Atoms tagged 0 stayed where the potentials put them, and those tagged 2 moved as one body. The undoped stacks' and crystalline oxides' values were calculated beforehand in the DFT code, with the same PAW files. A threshold shift is the vacuum step of a blank, which is the same stack with a layer of HfO₂, less this stack's.", "check_against_measurements": "This method missed its check: for six elements, differences between mean shifts were 0.32 V off, where 0.25 was allowed and predicting no change gives 0.44. That supports a large change's direction, and not its size. The other quantities are unchecked. No measured shift was compared for Lu.", "limits": "There is no silicon channel, gate metal or fixed charge, and the layer was put at the interface by hand. The potentials have no explicit long-range electrostatics. PET-MAD's energies favour large dipoles more than r²SCAN's do, so it probably exaggerates differences between layers. The slab's free faces can set its gap. The melt's height is fixed by an assumed volume for each oxide, which the added thickness mostly repeats.", "note": "This is one small glass. Its step scatters from glass to glass by 0.6 to 1.2 V, depending on the layer, so only the mean of many is a prediction. A state's shares are as the DFT code divides it among the atoms, and another division would give other shares.", "zero_of_the_shifts": "The blank only adds HfO₂ to HfO₂, which should shift nothing, yet its vacuum step lies 0.26 ± 0.05 V from that of the stack with no layer, for an unknown cause. So the zero of these shifts is unsure by about that much, and those from the blank were mostly more negative than the measured ones.", "threshold_shift_of_all_cells_V": {"mean": -0.294, "standard_error": 0.073, "cells": 128, "mean_from_the_stack_with_no_layer": -0.029}, "r2SCAN": {"vacuum_step_hafnia_less_silica_eV": -2.11, "slab_gap_eV": 3.596, "highest_filled_state_shares": {"O": 0.89, "Si": 0.03, "Hf": 0.01, "La": 0.01, "Lu": 0.07}, "lowest_empty_state_shares": {"O": 0.41, "Si": 0.0, "Hf": 0.58, "La": 0.0, "Lu": 0.0}, "threshold_shift_V": 0.484, "largest_force_left_eV_per_angstrom": 0.164, "dopants": {"La": {"effective_coordination_number": 6.68, "oxygen_bond_angstrom": 2.537, "share_of_its_oxygens_on_Si": 0.5, "share_of_its_oxygens_on_Hf": 0.75}, "Lu": {"effective_coordination_number": 4.7, "oxygen_bond_angstrom": 2.165, "share_of_its_oxygens_on_Si": 0.52, "share_of_its_oxygens_on_Hf": 0.56}}, "Si_O_Si_bridges": 40, "oxygens_on_one_Si": 16, "O_O_bonds": 0}, "structure_from_the_learned_potentials": {"cell_angstrom": [10.5, 10.5, 29.0], "elements": "O Si O O O O O O O O O O O Si Si Si O O Si Si O O O O Si Si O Si Si O Si O Si O O O O Si O Si Si O O O Si O O O O O Si O O O O O O O Si O Si O Si O O Si Si Si Si O O O O Hf O O O Hf O O O Hf O O Hf O O Hf Hf O O Hf O O O O Hf O O O O Hf Hf O Hf O Hf Hf O Hf O O O Hf O O Hf O O Hf O O O Hf Hf O Hf O O O O Hf Hf O O Hf O O O O O Hf O O O La Lu O O O O O Lu Lu Lu Lu La O O O O Lu O O", "tags": "10011000111011110011001000001110011011000111110101101001111000011100110012112122211122112221111112212122222121121222112122112111221221122111222111111111111111111111", "positions_angstrom": [[9.212, 7.098, 12.163], [8.002, 7.991, 5.964], [7.133, 3.147, 7.335], [7.841, 6.574, 9.397], [0.748, 6.279, 15.278], [8.863, 3.274, 5.428], [6.727, 7.056, 5.578], [1.797, 2.548, 8.414], [2.913, 5.119, 15.764], [4.629, 4.408, 12.47], [1.772, 6.44, 10.66], [3.029, 1.208, 6.5], [5.851, 1.274, 12.878], [6.025, 6.862, 15.32], [8.461, 2.558, 10.81], [2.233, 7.847, 11.318], [7.755, 9.486, 5.303], [6.931, 1.698, 5.079], [4.639, 4.136, 10.899], [4.781, 1.191, 11.547], [6.109, 5.636, 7.711], [7.339, 0.576, 7.439], [8.174, 4.024, 11.368], [2.779, 5.827, 8.316], [5.842, 5.8, 6.124], [6.678, 1.872, 8.206], [9.803, 2.257, 7.883], [6.895, 0.259, 5.88], [4.515, 9.158, 9.562], [0.868, 8.69, 11.5], [1.333, 4.69, 15.257], [10.271, 7.116, 8.096], [10.006, 3.238, 6.565], [0.313, 0.625, 14.421], [5.081, 2.57, 10.705], [5.298, 10.439, 5.882], [3.142, 4.227, 10.307], [7.379, 1.595, 13.379], [10.113, 4.796, 7.011], [2.876, 5.554, 6.716], [8.895, 7.682, 8.754], [7.434, 2.028, 9.638], [8.335, 1.563, 12.1], [5.07, 10.387, 10.549], [9.773, 8.456, 11.534], [0.646, 4.441, 9.456], [8.03, 8.326, 7.549], [3.314, 1.245, 12.203], [1.516, 6.285, 6.131], [9.644, 9.02, 15.214], [9.533, 10.182, 14.052], [4.183, 9.732, 8.048], [4.696, 7.795, 15.491], [0.881, 2.665, 5.916], [4.234, 6.1, 5.993], [9.244, 8.668, 9.991], [9.327, 9.648, 12.566], [3.166, 8.625, 10.247], [2.063, 5.231, 9.663], [3.01, 3.944, 6.523], [10.464, 6.344, 6.672], [6.355, 4.455, 5.308], [4.367, 0.51, 7.086], [1.566, 3.939, 13.846], [10.051, 2.301, 10.382], [6.231, 6.366, 9.167], [2.219, 2.569, 6.834], [7.271, 3.165, 5.723], [0.327, 2.871, 9.084], [5.51, 7.846, 9.363], [9.401, 7.14, 5.666], [5.075, 1.674, 7.988], [7.74, 7.182, 20.089], [9.174, 10.043, 23.494], [4.059, 9.916, 20.212], [5.854, 8.709, 18.641], [5.674, 8.58, 22.1], [9.381, 5.406, 19.533], [2.174, 0.802, 21.914], [2.175, 3.328, 22.102], [7.425, 0.836, 23.869], [5.704, 6.868, 19.509], [8.054, 0.444, 14.414], [3.882, 6.815, 18.025], [7.423, 7.461, 22.39], [3.922, 6.087, 23.861], [9.74, 8.4, 17.68], [2.168, 3.365, 19.61], [2.175, 10.045, 23.495], [3.925, 8.895, 23.921], [9.172, 0.797, 21.91], [2.251, 10.486, 19.893], [9.706, 0.847, 17.71], [3.398, 2.028, 15.133], [9.078, 5.741, 17.577], [0.222, 7.271, 20.268], [6.64, 3.024, 18.645], [3.924, 0.837, 23.865], [2.174, 8.578, 22.103], [7.94, 10.094, 19.432], [5.675, 6.054, 21.908], [2.244, 6.716, 19.658], [3.924, 2.212, 22.394], [9.174, 3.323, 22.105], [5.674, 4.796, 23.49], [7.421, 3.647, 23.92], [3.923, 7.463, 22.392], [5.916, 10.495, 19.986], [7.423, 8.895, 23.917], [3.916, 1.591, 16.972], [2.449, 0.466, 17.901], [0.426, 3.644, 23.92], [5.991, 4.997, 18.826], [5.675, 10.046, 23.494], [9.176, 8.574, 22.102], [0.422, 6.085, 23.87], [9.372, 8.667, 19.587], [3.381, 4.946, 19.524], [9.178, 6.046, 21.909], [9.297, 1.357, 19.545], [2.168, 6.051, 21.911], [3.925, 3.646, 23.92], [2.111, 8.602, 18.918], [9.328, 7.012, 15.98], [0.424, 7.458, 22.395], [8.687, 3.607, 19.267], [4.087, 4.863, 17.506], [7.414, 2.974, 14.259], [0.425, 8.894, 23.921], [7.424, 6.088, 23.861], [5.651, 5.51, 16.183], [2.174, 4.795, 23.493], [7.423, 2.21, 22.395], [4.003, 7.336, 20.423], [8.722, 5.485, 14.834], [0.425, 2.209, 22.394], [5.674, 3.329, 22.099], [2.725, 3.212, 17.742], [7.329, 7.694, 15.934], [0.13, 10.15, 19.967], [5.677, 0.803, 21.913], [9.174, 4.794, 23.494], [0.422, 0.834, 23.865], [7.288, 1.859, 20.27], [3.504, 2.057, 20.268], [7.234, 10.22, 16.783], [0.582, 9.995, 16.734], [0.368, 3.756, 16.147], [7.654, 2.322, 17.168], [5.619, 5.269, 10.207], [6.273, 6.26, 13.835], [5.534, 1.228, 18.548], [2.733, 7.291, 14.73], [3.829, 8.864, 17.348], [8.017, 5.571, 12.768], [8.821, 3.742, 16.055], [5.083, 3.814, 14.458], [2.186, 8.856, 15.972], [5.183, 3.192, 17.039], [0.813, 5.019, 19.405], [5.024, 10.474, 16.409], [1.95, 1.892, 13.626], [0.547, 2.201, 20.225], [2.896, 7.64, 12.749]]}, "structure_after_r2SCAN": {"cell_angstrom": [10.5, 10.5, 29.0], "elements": "O Si O O O O O O O O O O O Si Si Si O O Si Si O O O O Si Si O Si Si O Si O Si O O O O Si O Si Si O O O Si O O O O O Si O O O O O O O Si O Si O Si O O Si Si Si Si O O O O Hf O O O Hf O O O Hf O O Hf O O Hf Hf O O Hf O O O O Hf O O O O Hf Hf O Hf O Hf Hf O Hf O O O Hf O O Hf O O Hf O O O Hf Hf O Hf O O O O Hf Hf O O Hf O O O O O Hf O O O La Lu O O O O O Lu Lu Lu Lu La O O O O Lu O O", "tags": "10011000111011110011001000001110011011000111110101101001111000011100110012112122211122112221111112212122222121121222112122112111221221122111222111111111111111111111", "positions_angstrom": [[9.584, 6.921, 11.948], [8.002, 7.991, 5.964], [7.133, 3.147, 7.335], [7.883, 6.535, 9.413], [0.796, 5.709, 15.042], [8.863, 3.274, 5.428], [6.727, 7.056, 5.578], [1.797, 2.548, 8.414], [2.918, 4.473, 15.534], [4.358, 4.636, 12.506], [1.89, 6.368, 10.692], [3.029, 1.208, 6.5], [5.885, 0.913, 12.802], [6.096, 6.333, 15.028], [8.511, 2.361, 10.769], [2.317, 7.839, 11.224], [7.755, 9.486, 5.303], [6.931, 1.698, 5.079], [4.618, 4.208, 10.982], [4.859, 1.072, 11.47], [6.109, 5.636, 7.711], [7.339, 0.576, 7.439], [8.248, 3.828, 11.289], [2.779, 5.827, 8.316], [5.842, 5.8, 6.124], [6.678, 1.872, 8.206], [9.803, 2.257, 7.883], [6.895, 0.259, 5.88], [4.612, 9.124, 9.494], [0.978, 8.743, 11.242], [1.332, 4.123, 15.012], [10.271, 7.116, 8.096], [10.006, 3.238, 6.565], [0.34, 0.079, 14.444], [5.187, 2.641, 11.032], [5.298, 10.439, 5.882], [3.223, 4.136, 10.187], [7.42, 1.222, 13.287], [10.113, 4.796, 7.011], [2.876, 5.554, 6.716], [8.895, 7.682, 8.754], [7.405, 1.937, 9.642], [8.372, 1.316, 12.013], [5.205, 10.378, 10.407], [9.923, 8.362, 11.376], [0.659, 4.395, 9.517], [8.03, 8.326, 7.549], [3.366, 1.06, 12.024], [1.516, 6.285, 6.131], [9.528, 8.502, 15.021], [9.517, 9.757, 13.981], [4.183, 9.732, 8.048], [4.721, 7.182, 15.24], [0.881, 2.665, 5.916], [4.234, 6.1, 5.993], [9.235, 8.697, 9.942], [9.376, 9.447, 12.443], [3.298, 8.562, 10.187], [2.101, 5.172, 9.655], [3.01, 3.944, 6.523], [10.464, 6.344, 6.672], [6.355, 4.455, 5.308], [4.367, 0.51, 7.086], [1.586, 3.411, 13.58], [10.105, 2.142, 10.352], [6.27, 6.336, 9.171], [2.219, 2.569, 6.834], [7.271, 3.165, 5.723], [0.336, 2.835, 9.086], [5.611, 7.836, 9.31], [9.401, 7.14, 5.666], [5.075, 1.674, 7.988], [7.824, 6.487, 19.784], [9.239, 9.334, 23.204], [4.113, 9.241, 19.998], [5.909, 8.111, 18.384], [5.739, 7.87, 21.81], [9.42, 4.764, 19.261], [2.239, 0.093, 21.624], [2.24, 2.618, 21.812], [7.49, 0.127, 23.579], [5.747, 6.226, 19.162], [8.074, 0.053, 14.294], [4.096, 6.157, 17.734], [7.488, 6.752, 22.1], [3.987, 5.378, 23.571], [9.852, 7.768, 17.438], [2.222, 2.695, 19.287], [2.239, 9.335, 23.205], [3.99, 8.186, 23.631], [9.237, 0.088, 21.621], [2.318, 9.797, 19.605], [9.741, 0.138, 17.486], [3.381, 1.418, 14.867], [9.101, 5.106, 17.294], [0.297, 6.594, 19.997], [6.687, 2.374, 18.364], [3.989, 0.128, 23.575], [2.239, 7.868, 21.813], [8.006, 9.42, 19.204], [5.74, 5.344, 21.618], [2.301, 6.029, 19.377], [3.989, 1.503, 22.104], [9.239, 2.613, 21.815], [5.739, 4.087, 23.2], [7.486, 2.938, 23.63], [3.988, 6.754, 22.102], [5.952, 9.836, 19.689], [7.488, 8.186, 23.627], [3.993, 0.936, 16.662], [2.527, -0.205, 17.615], [0.49, 2.935, 23.63], [6.062, 4.351, 18.468], [5.74, 9.336, 23.204], [9.241, 7.865, 21.812], [0.486, 5.376, 23.58], [9.445, 8.01, 19.333], [3.426, 4.282, 19.185], [9.242, 5.337, 21.619], [9.344, 0.704, 19.28], [2.233, 5.342, 21.621], [3.99, 2.937, 23.63], [2.217, 7.909, 18.644], [9.378, 6.468, 15.772], [0.488, 6.748, 22.105], [8.726, 2.972, 19.048], [4.171, 4.207, 17.173], [7.356, 2.555, 14.185], [0.49, 8.184, 23.632], [7.488, 5.379, 23.571], [5.704, 4.862, 15.685], [2.239, 4.086, 23.203], [7.488, 1.5, 22.105], [4.067, 6.629, 20.136], [8.782, 5.037, 14.532], [0.489, 1.5, 22.104], [5.739, 2.62, 21.81], [2.809, 2.544, 17.442], [7.338, 7.079, 15.864], [0.216, 9.464, 19.721], [5.742, 0.094, 21.623], [9.239, 4.085, 23.204], [0.487, 0.125, 23.576], [7.333, 1.189, 19.991], [3.566, 1.395, 19.978], [7.306, 9.55, 16.58], [0.682, 9.384, 16.477], [0.33, 3.177, 15.845], [7.761, 1.714, 16.95], [5.664, 5.267, 10.256], [6.5, 6.166, 13.494], [5.583, 0.587, 18.257], [2.803, 6.678, 14.385], [3.896, 8.203, 17.031], [8.201, 5.489, 12.491], [8.759, 3.294, 15.808], [4.964, 3.205, 14.064], [2.208, 8.14, 15.734], [5.255, 2.542, 16.684], [0.856, 4.341, 19.127], [5.087, 9.832, 16.116], [1.876, 1.35, 13.435], [0.617, 1.518, 19.937], [2.911, 7.743, 12.685]]}, "run_times": ["melt and quench of 2 cells with the learned potential PET-MAD, 64 runs (164 atoms): 2,063 to 4,478 s each on 4 vCPUs (AMD EPYC, Intel Xeon).", "r²SCAN relaxation, 128 runs (164 atoms): 134 to 1,118 s each on 16 vCPUs (AMD EPYC, Intel Xeon).", "HSE06 single point, 4 runs (164 atoms): 460 to 933 s each on 16 vCPUs (AMD EPYC, Intel Xeon)."]}